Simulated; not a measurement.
{"formula": "La2MgPd3Sn4", "space_group": "P-4m2", "property": "optical response and colour of a metal", "method": {"name": "r²SCAN", "program": "dft", "known_error": "In our tests on 21 metals, its reflectance near 633 nm missed the measured one by 4 percentage points in the median, but by 19 to 28 in copper, TiN and AuAl₂, and in an earlier test by 38 in VN."}, "notes": ["The spectrum is that of independent particles, without local fields or spin–orbit coupling. The free electrons' damping isn't calculated, but taken as 0.1 eV. The transitions between bands are smeared by 0.1 eV, and their lifetimes, which would smooth peaks and dips, are left out.", "A reflectance is a flat surface's at normal incidence, and the colour is that of its mirror reflection in daylight. They and ε are means over polarisations. The film is free-standing and has that mean ε, and the sunlight is AM1.5G. The sphere is far smaller than the wavelength, and a value for a range is a mean over photon energy.", "r²SCAN misplaces the f levels of La, so the transitions from or to them are unreliable.", "The lowest plasmon is taken as the first energy at which ε₁ rises through zero with an ε₂ under 2, or under 5 if that zero is sharp. The strongest peak of energy loss can lie far higher. Over 8 eV ε₁ often grazes zero, so the plasmon can be many eV wide, and another zero could have counted. Its energy hasn't been tested against measurement."], "structure": {"cell": {"a": 4.513, "c": 11.479}, "sites": [["La", "2g", 0, 0.5, 0.254], ["Mg", "1a", 0, 0, 0], ["Pd", "1b", 0.5, 0.5, 0], ["Pd", "2g", 0, 0.5, 0.6281], ["Sn", "1c", 0.5, 0.5, 0.5], ["Sn", "1d", 0, 0, 0.5], ["Sn", "2g", 0, 0.5, 0.8573]], "relaxed_in": "r²SCAN", "starting_structure": "a calculated one from the Alexandria database"}, "values": {"unscreened_plasma_energy_of_free_electrons_eV": 4.34, "least_unscreened_plasma_energy_over_polarisations_eV": 3.26, "polarisation_of_plasmon_and_onset": "across c", "lowest_plasmon_eV": 12.66, "interband_onset_eV": null, "reflectance_percent": {"450 nm": 43, "550 nm": 48, "633 nm": 52, "650 nm": 52}, "permittivity_at_633_nm": {"ε1": -1.5, "ε2": 16}, "interband_ε2": {"0.5 eV": 52, "0.75 eV": 29, "1 eV": 19, "1.25 eV": 16, "1.5 eV": 17, "2 eV": 16, "3 eV": 11, "5 eV": 8.1}, "plasmonic_quality_−ε1/ε2_at_633_nm": 0.09, "colour_CIELAB": {"L*": 75, "a*": 2, "b*": 5, "C*": 6}, "sunlight_absorbed_by_an_opaque_piece_percent": 45, "daylight_through_a_10_nm_film_percent": 33, "width_of_hyperbolic_range_eV": 0.0, "absorption_of_a_small_sphere_in_water_um2_per_um3": {"400 to 700 nm": 20, "700 to 1350 nm": 7.8}, "mean_interband_ε2_from_800_to_2500_nm": 23}, "ground_state": {"method": "r²SCAN", "program": "dft", "energy_above_hull_meV_per_atom": 17, "magnetic_order": "none"}, "notes_on_the_results": {"notes": ["The free electrons' plasma energy is 4.34 eV (4.8 across c and 3.3 along c). The plasmon is given for light polarised across c, where the crystal conducts best. That polarisation's ε₁ first rises through zero at 1.44 eV, but with an ε₂ of 18 that is too damped to count as a plasmon. The lowest zero that is sharp, or has little loss, is the plasmon at 12.66 eV.", "For light polarised across c, the ε₂ of the transitions between bands is already over 1 at 0.3 eV, the lowest energy that is looked at, so no onset is given. A clear window, in which it stays under 1 just above the plasmon, is looked for only where the plasmon lies under 5 eV.", "At 633 nm, by axis, ε is −2.6 + 18i across c and 0.66 + 13i along c. Depending on the polarisation, it reflects 55% across c and 46% along c, a contrast of 9 points.", "The absorption of a small sphere of it in water has no strong, clear peak between 0.5 and 5 eV, but rises to 58 μm² per μm³ by 5 eV. The sphere's plasmon needs ε₁ near −3.5 and a small ε₂.", "From 1.67 eV to 2.88 eV, ε₁ is negative for one polarisation and positive for another, and that is the widest of several such stretches. But to count as hyperbolic it has to be larger in size than ε₂ in both, and no such range is 0.05 eV wide. Within that stretch it comes nearest at 2.31 eV, where ε is −2.2 + 12i across c and 2.1 + 11i along c."]}, "run_times": {"this_property": ["r²SCAN single point with independent-particle optics (10 atoms, 256 k-points, 128-point k-mesh for the optics, 178 bands, k·p interpolation between the k-points): 2.3 min on 4 vCPUs (AMD EPYC)."]}}